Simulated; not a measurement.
{"formula": "Mg2CdZnS4", "space_group": "I-42m", "property": "spin–orbit splittings at the band edges", "method": {"name": "r²SCAN with spin–orbit coupling", "program": "dft", "known_error": "In our tests on 11 semiconductors with no atom heavier than tellurium, r²SCAN's split-off energies were typically 5% under the measured ones (in Carrier and Wei, arXiv:cond-mat/0403409), while its gaps are usually too narrow, and its spin splittings have had only one test against measurement (Sakano et al., arXiv:1205.3005)."}, "notes": ["The bands, and so the gap, were made self-consistent with spin–orbit coupling, with no atom moved.", "The remaining notes are on the crystal's structure and ground state.", "The gap in r²SCAN is typically 20 to 30% too narrow, by our tests."], "structure": {"cell": {"a": 5.669, "c": 11.186}, "sites": [["Mg", "4d", 0, 0.5, 0.25], ["Cd", "2a", 0, 0, 0], ["Zn", "2b", 0, 0, 0.5], ["S", "8i", 0.2347, 0.2347, 0.3748]], "relaxed_in": "r²SCAN", "starting_structure": "a calculated one from the Alexandria database"}, "values": {"r²SCAN_gap_without_the_coupling_eV": 2.91, "r²SCAN_gap_with_the_coupling_eV": 2.89, "valence_top_at": "Γ", "conduction_bottom_at": "Γ", "valence_split_off_energy_eV": 0.066, "valence_spin_splitting_meV": 0, "valence_spin_splitting_coefficient_α_eV_Å": "under 0.05", "conduction_spin_splitting_meV": 0, "conduction_spin_splitting_coefficient_α_eV_Å": "under 0.05"}, "ground_state": {"method": "r²SCAN", "program": "dft", "energy_above_hull_meV_per_atom": 22, "magnetic_order": "none"}, "notes_on_the_results": {"notes": ["Without the coupling, the valence edge at Γ has three levels within 41 meV. With it, the second pair of levels there lies 20 meV lower than the first, and the third 85 meV lower. That fits one threefold level which the crystal field has split, with a split-off energy of 66 meV, though the levels' orbitals weren't examined.", "Without the coupling, the conduction edge isn't a threefold level that lies clear of the other bands, so it gets no split-off energy.", "Spins at the valence edge: the band's two branches lie within 1 meV of each other. Near Γ they have no splitting that is linear in k, or one with a coefficient under 0.05 eV Å.", "Spins at the conduction edge: the band's two branches lie within 1 meV of each other. Near Γ they have no splitting that is linear in k, or one with a coefficient under 0.05 eV Å."]}, "run_times": {"this_property": ["r²SCAN+SOC single point with band energies (8 atoms, 75 k-points, with a search for the band edges): 34 s on 16 vCPUs (AMD EPYC)."]}}